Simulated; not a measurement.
{"formula": "NiPd3S4", "space_group": "P4_2/m", "property": "dielectric response", "method": {"name": "r²SCAN perturbation theory, at 0 K", "program": "dft"}, "notes": ["The indices and the reflectance, at normal incidence, hold well below the gap and above the vibrations, and the polarisability is by Clausius and Mossotti's relation. A single permittivity is a mean over directions, and the single index and the reflectance follow from the mean electronic permittivity. The principal indices are listed lowest first, and the birefringence is their spread.", "Tensors have x along a and y in the plane of a and b, and a Born tensor is that of the atom at its site's listed position, with a row for each direction of the field. An element's sites are numbered in the structure's order.", "The listed frequencies are harmonic, at Γ and transverse, with each degenerate set given once. Stability away from Γ wasn't calculated."], "caution": "Some of these results are doubtful; see the notes after them.", "structure": {"cell": {"a": 6.399, "c": 6.544}, "sites": [["Ni", "2c", 0, 0.5, 0], ["Pd", "2e", 0, 0, 0.25], ["Pd", "4j", 0.4586, 0.2584, 0], ["S", "8k", 0.1802, 0.3202, 0.2237]], "relaxed_in": "r²SCAN", "starting_structure": "a calculated one, made by putting other elements into a structure from the Materials Project or the Crystallography Open Database and relaxing it with the learned potential PET-OMat"}, "values": {"static_permittivity": 20.7, "electronic_permittivity": 19.6, "ionic_permittivity": 1.08, "refractive_index": 4.43, "principal_refractive_indices": [4.398, 4.398, 4.486], "birefringence": 0.088, "reflectance_below_the_gap": 0.399, "electronic_polarisability_Å3_per_formula_unit": 27.5, "static_permittivity_tensor": [[20.5, 0, 0], [0, 20.5, 0], [0, 0, 21.0]], "electronic_permittivity_tensor": [[19.3, 0, 0], [0, 19.3, 0], [0, 0, 20.1]], "born_charges_e": [{"site": "Ni", "mean": -0.79, "tensor": [[-0.5, -1.23, 0], [-0.72, -1.07, 0], [0, 0, -0.82]]}, {"site": "Pd1", "mean": -0.43, "tensor": [[0.19, 0.1, 0], [-0.1, 0.19, 0], [0, 0, -1.67]]}, {"site": "Pd2", "mean": -0.53, "tensor": [[-0.3, -0.2, 0], [-0.41, -1.28, 0], [0, 0, -0.01]]}, {"site": "S", "mean": 0.57, "tensor": [[0.75, -0.24, 0.06], [-0.21, 0.34, -0.39], [-0.06, -0.59, 0.63]]}], "infrared_active_frequencies_cm-1": [117, 123, 144, 181, 207, 211, 318, 357, 360, 367, 384, 389], "permittivity_that_each_adds": [0.25, 0.18, 0.35, 0.02, 0.08, 0.01, 0.04, 0.01, 0.04, 0.0, 0.05, 0.03], "other_optical_frequencies_cm-1": [91, 117, 121, 122, 137, 138, 143, 147, 207, 304, 322, 325, 334, 335, 340, 340, 365, 368, 374, 378, 404], "highest_polar_longitudinal_frequency_cm-1": 390}, "ground_state": {"method": "r²SCAN", "program": "dft", "energy_above_hull_meV_per_atom": 0, "magnetic_order": "none"}, "notes_on_the_results": {"notes": ["The k-mesh may be coarse for the vibrations. It wasn't refined further, since a small error in their forces would change the static permittivity by under 4%.", "The least direct gap is only 0.44 eV in r²SCAN, whose gaps are usually too narrow, so the electronic permittivity and the figures that grow with it may be too large. In our tests r²SCAN's ε∞ was 7% above measurement in GaAs, but 29% in Cu₂O, whose band edge has d states.", "Of the 1.08 that the ions add to the mean permittivity, 0.35 comes from the vibration at 144 cm⁻¹ (kinetic energy 55% Ni, 32% Pd and 12% S), 0.25 from that at 117 cm⁻¹ (92% Pd) and 0.18 from that at 123 cm⁻¹ (97% Pd). The polar vibrations' mean frequency, weighted by what each adds and taken over inverse squares, is 145 cm⁻¹.", "The lowest optical vibration's kinetic energy is 99% Pd, and the highest one's 99% S.", "With so narrow a gap the electronic permittivity can be far off.", "The structure's symmetry forbids piezoelectricity.", "The remaining notes are on the crystal's structure and ground state.", "In r²SCAN, a gap as narrow as this crystal's is often half the real one, or less."], "on_the_method": {"known_error": "In our tests against measurements, in r²SCAN, electronic permittivities over 5, in transition metals' compounds, were typically 16% too high (12 crystals), and static ones from 20 to 40 were 16% off (20, mostly measured at room temperature)."}}, "run_times": {"this_property": ["r²SCAN DFPT Γ-point phonons, permittivity and Born charges with their ground state (16 atoms, 128 k-points, 432-point k-mesh for the density and further k-points of its own for the field's response): 4.0 min on 16 vCPUs (Intel Xeon)."]}}